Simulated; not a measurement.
{"formula": "GdPtGe2", "space_group": "Immm", "property": "magnetic moments under pressure", "method": {"name": "r²SCAN, from cells of slightly less and more volume with the shape and atoms relaxed, at 0 K", "program": "dft", "known_error": "In our tests of r²SCAN on three strongly magnetic metals, the net moment's fall with pressure was within 12% of the measured one in two of them, but three times too small in YFe₂, and in 29 crystals whose d ln m/d ln V was 1 or more, another meta-GGA found no magnetic order in half, and typically differed by a factor of two in the rest."}, "notes": ["The values leave out spin–orbit coupling.", "The remaining notes are on the crystal's structure and ground state.", "r²SCAN can choose the wrong magnetic order in a metal."], "caution": "The crystal's structure or ground state is in some doubt; see the notes after the results.", "values": {"log_moment_slope_with_log_volume": 0.02, "hydrostatic_bulk_modulus_GPa": 120}, "structure": {"cell": {"a": 4.356, "b": 8.728, "c": 16.454}, "sites": [["Gd", "4g", 0, 0.2392, 0], ["Gd", "4i", 0, 0, 0.2016], ["Pt", "8l", 0, 0.247, 0.3514], ["Ge", "4i", 0, 0, 0.4271], ["Ge", "4j", 0.5, 0, 0.074], ["Ge", "8l", 0, 0.3494, 0.2006]], "relaxed_in": "r²SCAN", "starting_structure": "a calculated one from the Open Quantum Materials Database"}, "ground_state": {"method": "r²SCAN", "program": "dft", "energy_above_hull_meV_per_atom": 0, "magnetic_order": "antiferromagnetic", "kind_of_order_is_decided_in_this_method": false}, "notes_on_the_results": {"notes": ["With 2% less and more volume (steps of 0.02 in ln V), and the shape and atoms relaxed, in the same magnetic order, the pressure changes by +2.52 and −2.29 GPa, which is a bulk modulus of 120 GPa. Each 1% of volume changes a by 0.33%, b by 0.30% and c by 0.36%.", "The integral of the spin density's size, which is 1.83 μB per atom, changes by −0.04% when squeezed and by +0.04% when stretched, so d ln m/d ln V is 0.02.", "The remaining notes are on the crystal's structure and ground state.", "The magnetic order is undecided, since the lowest states are too close to rank with confidence."]}, "run_times": {"this_property": ["r²SCAN relaxation in a fixed cell, 7 runs (32 atoms, 144 k-points, spin-polarised): from 2.2 min (2 steps) to 3.3 min (4 steps) on 16 vCPUs (AMD EPYC), summing to 20 min."]}}